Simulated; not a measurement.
{"series": "Loss of CO from MCl4(CO) as a neutral molecule, in the gas", "what_changes": "the central atom, M", "about": "These values are gathered from the members' own records, and the series may have further members that aren't given here. A pair of members is compared in the methods that have both. The methods disagree on it if two put it in opposite orders, each by more than any stated margin, and it's otherwise too close to tell if one is within that margin. Signs are counted likewise. A percentage is null where the mean size is within the margin. Agreement between methods doesn't show that they're right.", "quantities": [{"quantity": "the reaction's enthalpy at 298 K, in kJ/mol", "methods_and_checks": ["Single points, in Gaussian bases, on PBE0-D3(BJ) structures, with shared vibrational and spin–orbit terms. CCSD(T) is in a triple-zeta basis, with MP2's correction to quadruple zeta. A member may never have been made. The check that follows covers only the members that are marked as within it. On 25 measured binding enthalpies of neutral ligands (mostly CO on transition metals, and amines and ethers on group 13), ωB97M-V is off by a mean of 13 kJ/mol (12%), and misses the marks that were set beforehand."], "members": [{"member": "TiCl4(CO)", "ωB97M-V": -4.4, "PBE0-D3(BJ)": 4.7, "r²SCAN-D4": 4.9, "ωB97M(2)": -1.5, "CCSD(T)": -3.5}, {"member": "ZrCl4(CO)", "ωB97M-V": 21.3, "PBE0-D3(BJ)": 26.0, "r²SCAN-D4": 26.2, "ωB97M(2)": 23.4, "CCSD(T)": 20.2}, {"member": "HfCl4(CO)", "ωB97M-V": 20.3, "PBE0-D3(BJ)": 25.7, "r²SCAN-D4": 26.1, "ωB97M(2)": 23.4, "CCSD(T)": 19.5}, {"member": "SiCl4(CO)", "note": "In the lowest form found, CO is only loosely held, over 1.3 times the sum of the covalent radii from the centre.", "ωB97M-V": 1.6, "PBE0-D3(BJ)": 2.4, "r²SCAN-D4": 0.4, "ωB97M(2)": 1.0, "CCSD(T)": 0.8}, {"member": "GeCl4(CO)", "note": "In the lowest form found, CO is only loosely held, over 1.3 times the sum of the covalent radii from the centre.", "ωB97M-V": 2.4, "PBE0-D3(BJ)": 3.0, "r²SCAN-D4": 0.8, "ωB97M(2)": 1.6, "CCSD(T)": 1.5}], "agreement": {"margin": 4.0, "all methods": {"on_each_member's_sign": {"agree": 2, "disagree": 1, "too_close_to_tell": 2}, "on_each_pair's_order": {"agree": 6, "disagree": 2, "too_close_to_tell": 2}}, "PBE0-D3(BJ) against ωB97M-V": {"on_each_member's_sign": {"agree": 2, "disagree": 1, "too_close_to_tell": 2}, "on_each_pair's_order": {"agree": 6, "disagree": 0, "too_close_to_tell": 4}, "mean_difference": 4.12, "mean_absolute_difference_as_percent_of_the_mean_size": 41.2, "mean_absolute_difference_in_changes_between_members_as_percent_of_their_mean_size": 30.8}, "r²SCAN-D4 against ωB97M-V": {"on_each_member's_sign": {"agree": 2, "disagree": 1, "too_close_to_tell": 2}, "on_each_pair's_order": {"agree": 6, "disagree": 2, "too_close_to_tell": 2}, "mean_difference": 3.44, "mean_absolute_difference_as_percent_of_the_mean_size": 45.6, "mean_absolute_difference_in_changes_between_members_as_percent_of_their_mean_size": 41.1}, "ωB97M(2) against ωB97M-V": {"on_each_member's_sign": {"agree": 2, "disagree": 0, "too_close_to_tell": 3}, "on_each_pair's_order": {"agree": 6, "disagree": 0, "too_close_to_tell": 4}, "mean_difference": 1.34, "mean_absolute_difference_as_percent_of_the_mean_size": 19.0, "mean_absolute_difference_in_changes_between_members_as_percent_of_their_mean_size": 16.1}, "CCSD(T) against ωB97M-V": {"on_each_member's_sign": {"agree": 2, "disagree": 0, "too_close_to_tell": 3}, "on_each_pair's_order": {"agree": 8, "disagree": 0, "too_close_to_tell": 2}, "mean_difference": -0.54, "mean_absolute_difference_as_percent_of_the_mean_size": 9.0, "mean_absolute_difference_in_changes_between_members_as_percent_of_their_mean_size": 5.8}}}, {"quantity": "the length of the bond that breaks, in Å", "methods_and_checks": ["Relaxed in PBE0-D3(BJ), in the DFT code. On 33 measured gas-phase bond lengths, PBE0-D3(BJ) is off by a mean of 0.009 Å (0.5%), and passes the marks that were set beforehand."], "members": [{"member": "TiCl4(CO)", "PBE0-D3(BJ)": 2.409}, {"member": "ZrCl4(CO)", "PBE0-D3(BJ)": 2.576}, {"member": "HfCl4(CO)", "PBE0-D3(BJ)": 2.542}]}]}